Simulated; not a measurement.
{"formula": "KNaAl2H8", "space_group": "R-3m", "property": "orbital make-up of the electronic states", "method": {"name": "r²SCAN, with Löwdin's projections of the states", "program": "our DFT code", "known_error": "In our tests on 61 crystals, our DFT code and VASP agreed within 0.05 eV on a centre and 1 point on a share nine times in ten, but another choice of orbitals often changes a share by 10 to 60% of itself, and typically moves a centre by 0.1 eV, or by 0.3 for an early metal's d and 0.7 for a metal's p."}, "notes": ["Our DFT code projects the states on free atoms' orbitals, made orthogonal by Löwdin's method, and our own script averages over energy, so counts and shares are approximate.", "A shell's centre is the mean energy of the middle 80% of its filled states, over all its element's atoms, and its marks are the means around their 10% and 90% points. Its count includes its share of the bonds, so a formally empty shell has one too.", "Energies are from the valence-band top, and states are counted down to −12 eV, or −17 for K 3p and Al 3p. A shell may have gaps between its marks, so its centre is a mean and needn't be a level. Weight in a distant band can pull a mark far out, and the centre too.", "The shares of the highest filled and the lowest empty state are means over any states that are degenerate with them. Those within 0.3 eV can differ, since a flatter band nearby can outweigh that state.", "The remaining notes are on the crystal's structure and ground state.", "The gap in r²SCAN is typically 20 to 30% too narrow, by our tests."], "caution": "Some of these results are doubtful; see the notes after them.", "structure": {"cell": {"a": 5.466, "c": 18.911}, "sites": [["K", "3a", 0, 0, 0], ["Na", "3b", 0, 0, 0.5], ["Al", "6c", 0, 0, 0.2282], ["H", "6c", 0, 0, 0.1425], ["H", "18h", 0.1718, 0.8282, 0.4099]], "relaxed_in": "r²SCAN", "starting_structure": "a calculated one from the Open Quantum Materials Database"}, "values": {"filled_shells": {"K 3p": {"electrons_per_atom": 6.0, "centre_eV": -12.02, "lower_mark_eV": -12.0, "upper_mark_eV": -12.0}, "Al 3p": {"electrons_per_atom": 1.9, "centre_eV": -1.09, "lower_mark_eV": -2.2, "upper_mark_eV": -0.3}, "H 1s": {"electrons_per_atom": 1.3, "centre_eV": -1.47, "lower_mark_eV": -4.4, "upper_mark_eV": -0.3}}, "shares_within_0.3_eV_of_the_valence_band_top_percent": {"H 1s": 73, "Al 3p": 26, "the rest": 1}, "shares_within_0.3_eV_of_the_conduction_band_bottom_percent": {"Al 3p": 39, "H 1s": 19, "the rest": 41}, "shares_of_the_highest_filled_state_percent": {"H 1s": 74, "Al 3p": 24, "the rest": 1}, "shares_of_the_lowest_empty_state_percent": {"Al 3p": 22, "H 1s": 12, "the rest": 66}}, "ground_state": {"method": "r²SCAN", "program": "our DFT code", "energy_above_hull_meV_per_atom": 6, "magnetic_order": "none"}, "notes_on_the_results": {"notes": ["The highest energy at which K 3p holds most of the states is −12.00 eV, and the next band begins 6.45 eV above that.", "The rest of the states lies in shells that aren't named, such as most elements' outer s, or in no orbital, as between the atoms. At the conduction-band bottom it is so large that the named shells are a poor description. Most metals' empty p shells aren't projected on, so their neighbours' counts and shares take in part of that weight."]}, "run_times": {"this_property": ["Our DFT code, r²SCAN single point with density of states (12 atoms, 6×6×6 k-mesh, 12×12×12 k-mesh for the density of states): 5 s on 16 vCPUs (Intel Xeon)."]}}